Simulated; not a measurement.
{"formula": "Na2SrCeTe4", "space_group": "P2/m", "property": "effective masses", "method": {"name": "r²SCAN+rVV10 without spin–orbit coupling or phonons, as the bare bands' conductivity masses, averaged over each edge's carriers at 300 K", "program": "The DFT code and BoltzTraP2 26.3.1"}, "notes": ["A carrier's mass is the harmonic mean over directions.", "The distance to the next band is the least at one k-point, among the states within 0.1 eV of the edge.", "Spin–orbit coupling on its heavy atoms can change the masses markedly.", "Values are capped at 50 mₑ. A heavier mass is only rough, and the interpolation's noise can make it far too light.", "Coordinates of k are in the reciprocal axes of the conventional cell.", "The remaining notes are on the crystal's structure and ground state.", "r²SCAN leaves the 4f electron of trivalent Ce at the Fermi level, which can make an insulator a metal. A partly filled 4f shell has several states in r²SCAN, and a calculation can end in one that is up to 0.1 eV per atom above the lowest.", "Without spin–orbit coupling, a narrow gap in r²SCAN+rVV10 of a compound of Sb, Te, Hg or Tl can be too wide as well as too narrow.", "With spin–orbit coupling a gap in r²SCAN+rVV10 is usually too narrow, so it needn't be nearer the real one than the gap without."], "caution": "Some of these results are doubtful; see the notes after them.", "structure": {"cell": {"a": 7.798, "b": 4.583, "c": 7.937, "beta": 109.47}, "sites": [["Na", "1a", 0, 0, 0], ["Na", "1f", 0, 0.5, 0.5], ["Sr", "1e", 0.5, 0.5, 0], ["Ce", "1g", 0.5, 0, 0.5], ["Te", "2m", 0.2557, 0, 0.7324], ["Te", "2n", 0.2608, 0.5, 0.2689]], "relaxed_in": "r²SCAN+rVV10", "starting_structure": "a calculated one from the Alexandria database"}, "values": {"electron_mass_mₑ": 30, "electron_masses_by_direction_mₑ": {"along b": 10, "at 8° from [101]": "over 50", "at 9° from [10−1]": "over 50"}, "electron_density_of_states_mass_mₑ": 30, "effective_density_of_conduction_states_at_300_K_per_cm3": 4.1e+21, "conduction_bottom_at": "zone-boundary point k = (0, 0.5, 0)", "distance_to_the_next_conduction_band_eV": 0.0, "hole_mass_mₑ": 1.6, "hole_masses_by_direction_mₑ": {"at 2° from [101]": 0.83, "along b": 2.2, "at 3° from [10−1]": 3.7}, "hole_density_of_states_mass_mₑ": 4.2, "effective_density_of_valence_states_at_300_K_per_cm3": 2.1e+20, "valence_top_at": "near k = (0.17, 0.05, −0.28)", "distance_to_the_next_valence_band_eV": 0.0}, "ground_state": {"method": "r²SCAN+rVV10", "program": "dft", "energy_above_hull_meV_per_atom": 49, "magnetic_order": "none"}, "notes_on_the_results": {"notes": ["Electrons, whose edge lies at the zone-boundary point k = (0, 0.5, 0): 10.4 mₑ along b, 450 at 8° from [101] and over 550 at 9° from [10−1], with a harmonic mean of 29.9. Their density-of-states mass, with all bands and valleys, is 29.8 mₑ. At the edge's own wavevector, the next band lies 0.04 eV higher. Among the states within 0.1 eV of the edge, that vertical distance falls to zero.", "HSE06 puts the conduction bottom at zone-boundary point k = (0, 0.5, 0.5), so the electrons' masses may differ from these.", "With spin–orbit coupling the valence top is at Γ, so the holes' masses may differ from these.", "The conduction band may be cerium's 4f, which r²SCAN misplaces.", "A check of the slopes at some points suggests that the interpolation makes the electrons about 9% too heavy.", "The remaining notes are on the crystal's structure and ground state.", "Its Ce comes out tetravalent, with no moment, which is doubtful in a compound without N, O, F or Cl: in our tests Ce was trivalent in all 30 such compounds that had a gap and a measured structure, though most of their formulas ask for that. So the real crystal, if it exists, may have moments on Ce, and then a narrower gap or none, whatever the method's usual error."], "on_the_method": {"known_error": "We have no test on bands as narrow as its electrons', whose masses depend strongly on the functional, and whose real carriers often hop as small polarons."}}, "run_times": {"this_property": ["r²SCAN+rVV10 single point with band energies, 6 runs (8 atoms, 96 k-points): from 14 s (bands at 70 k-points) to 27 s (bands at 320 k-points) on 16 vCPUs, summing to 2.0 min.", "r²SCAN+rVV10 single point with band energies (8 atoms, 96 k-points, bands at 1 k-point): 14 s on 4 vCPUs (Intel Xeon).", "BoltzTraP2, band interpolation and Boltzmann transport (8 atoms, 11 bands, 644 irreducible k-points): 32 s on 4 vCPUs (AMD EPYC).", "Together these used 35 vCPU-minutes."]}}